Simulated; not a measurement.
{"formula": "KOsH2Br8", "space_group": "P-1", "property": "Mössbauer parameters", "of": {"nucleus": "189Os"}, "method": {"name": "r²SCAN+rVV10", "program": "dft", "known_error": "These runs use the DFT code's usual PAW data, as the ground state did."}, "notes": ["The parameters are for atoms at rest. Velocities are for the γ ray of 36.2 keV. The coupling is eQVzz, for the ground level's tabulated quadrupole moment Q of +860 mb (Stone, IAEA, INDC(NDS)-0833, 2021).", "The hyperfine field rests on the calculated magnetic order, leaves out its orbital and dipolar parts, which can be as large, and isn't given as a value. It has hardly been tested at this nucleus, and may be several times off.", "The isomer shift is against a source of ¹⁸⁹Ir, from the density at the nucleus by a straight line that is fitted to the measured shifts of 5 sites. So few sites, none of them in an alloy, make the known error itself unsure, and three of them are complex ions, which we calculated in salts of our own choice. We haven't compared this nucleus's calculated couplings with measured ones.", "Spin–orbit coupling is left out, which can move the gradients at and beside Os. In our tests it moved some heavy elements' by next to nothing, and Bi's in Bi₂Se₃ by over half.", "The gradients are those of the magnetic state, whose order, uneven filling of the orbitals or slight distortion can give a site a gradient or an asymmetry that the structure's symmetry forbids.", "The gradient at Os depends on how its open d shell is filled, which spin–orbit coupling, left out here, can change. In our tests on four salts of Fe with nearly degenerate d orbitals, the splittings were mostly 1.6 to 3 times too large.", "The remaining notes are on the crystal's structure and ground state.", "Without a U, the gap in r²SCAN+rVV10 of a compound with moments on an open d shell can be several times too narrow.", "With spin–orbit coupling a gap in r²SCAN+rVV10 is usually too narrow, so it needn't be nearer the real one than the gap without.", "The magnetic orders were compared without spin–orbit coupling, which is strong on Os, and can change which is lowest.", "r²SCAN+rVV10 can choose the wrong magnetic order, or give one to a crystal that really has none."], "values": {"sites": {"Os": {"isomer_shift_mm_per_s": 0.32, "quadrupole_coupling_mm_per_s": 3.96, "Vzz_1e21_V_per_m2": 5.56, "asymmetry": 0.33, "Vzz_axis": "at 76° to its shortest bond (to Br)", "contact_hyperfine_field_T": null}}}, "structure": {"cell": {"a": 6.381, "b": 6.465, "c": 8.943, "alpha": 75.04, "beta": 81.82, "gamma": 78.23}, "sites": [["K", "1a", 0, 0, 0], ["Os", "1b", 0, 0, 0.5], ["H", "2i", 0.4332, 0.7236, 0.2764], ["Br", "2i", 0.1392, 0.2274, 0.2526], ["Br", "2i", 0.0988, 0.2433, 0.6387], ["Br", "2i", 0.3573, 0.7693, 0.5259], ["Br", "2i", 0.4864, 0.6984, 0.1171]], "relaxed_in": "r²SCAN+rVV10", "starting_structure": "a calculated one from the Alexandria database"}, "ground_state": {"method": "r²SCAN+rVV10", "program": "dft", "energy_above_hull_meV_per_atom": 21, "magnetic_order": "antiferromagnetic"}, "notes_on_the_results": {"notes": ["At Os the calculation gives a contact hyperfine field of size 51.8 T.", "By Löwdin's projections in the DFT code, Os's d orbitals hold 6.33 electrons, and dxy + dx²−y² − (dxz + dyz)/2 − dz² is +0.04, with z along the axis of Vzz. These counts move charge from anions to cations, so they compare only between sites with like neighbours, and to about 0.03 electron. A positive imbalance makes Vzz more positive, but uneven p orbitals, which aren't counted, often outweigh it."]}, "run_times": {"this_property": ["r²SCAN+rVV10 single point with electric field gradients (24 atoms, 60 k-points, spin-polarised): 51 s on 16 vCPUs (Intel Xeon).", "r²SCAN+rVV10 single point (24 atoms, 60 k-points, spin-polarised): 26 s on 16 vCPUs (AMD EPYC).", "Together these used 21 vCPU-minutes."]}}